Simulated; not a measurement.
{"formula": "TlPbMn2Cl8", "space_group": "P-3", "property": "refractive index and optical absorption", "method": {"name": "r²SCAN+U+rVV10 by independent particles, moved to HSE06's gap, without excitons, local fields, phonons or spin–orbit coupling", "program": "dft", "known_error": "We have no test on magnets, and in our tests on 54 other crystals with direct gaps over 1.2 eV, it missed the refractive index measured below the gap by 3% on average."}, "notes": ["HSE06 can hold up moments and open a false gap in a compound that is really a metal, as many with one d electron or a mixed valence are.", "The onsets share the error of HSE06's gap. In our tests on 44 magnetic insulators of 3d metals, HSE06 missed the measured gap, mostly an edge of absorption, by 0.7 eV on average, and was usually too wide.", "Coordinates of k are in the reciprocal axes of the conventional cell.", "The remaining notes are on the crystal's structure and ground state.", "In our tests on five chlorides and bromides, the gap in r²SCAN with a U was up to 1.5 eV too narrow.", "r²SCAN+U+rVV10 can choose the wrong magnetic order, or give one to a crystal that really has none."], "caution": "Some of these results are doubtful; see the notes after them.", "structure": {"cell": {"a": 6.416, "c": 9.315}, "sites": [["Tl", "1a", 0, 0, 0], ["Pb", "1b", 0, 0, 0.5], ["Mn", "2d", "1/3", "2/3", 0.2384], ["Cl", "2d", "1/3", "2/3", -0.0063], ["Cl", "6g", -0.0205, 0.3227, 0.3173]], "relaxed_in": "r²SCAN+U+rVV10 (U = 1.7 eV on Mn)", "starting_structure": "a calculated one from the Alexandria database"}, "values": {"refractive_index_at_long_wavelengths": 2.63, "electronic_permittivity": 6.91, "refractive_index_at_589_nm": 1.69, "refractive_index_at_589_nm_by_polarisation": {"across c": 1.78, "along c": 1.53}, "birefringence_at_long_wavelengths": 0.492, "birefringence_at_589_nm": 0.246, "abbe_number": null, "onset_of_direct_absorption_at_1_per_μm_eV": 0.72, "onset_above_band_gap_eV": 0.12, "onset_of_direct_absorption_at_10_per_μm_eV": 0.83, "direct_absorption_at_589_nm_per_μm": 7.6, "efficiency_of_an_ideal_solar_cell_0.5_μm_thick_by_direct_absorption_percent": 17.9}, "ground_state": {"method": "r²SCAN+U+rVV10", "program": "dft", "energy_above_hull_meV_per_atom": 148, "magnetic_order": "ferromagnetic"}, "notes_on_the_results": {"notes": ["Every transition is moved up by 0.38 eV, which makes the least direct gap 0.72 eV, as in HSE06. The band gap in HSE06 is 0.60 eV, and without phonons nothing is absorbed between the two.", "The transition across r²SCAN+U+rVV10's least direct gap, at a point near k = (0.67, −0.33, 0.27), is forbidden or nearly so: its Kane energy 2|p|²/m is under 0.01 eV. No transition at that point up to 3.0 eV higher has a mean Kane energy of 1 eV.", "The polarisations' onsets lie close together: their spread, from where one reaches 1 per μm to where all do, is 0.03 eV.", "Up to 8 eV, the mean ε₂, smoothed by 0.1 eV, has peaks of 8.7 at 0.9 eV, 1.3 at 2.0 eV, 0.77 at 3.2 eV and 5.3 at 6.9 eV.", "Light of 589 nm lies above the direct gap, so the index there is the real part of a complex one, which we haven't tested and which can change fast with the wavelength. The mean index doesn't rise from 656 nm to 486, where it is 1.82 and 1.71, so it has no Abbe number.", "Sunlight (AM1.5G) offers 62.2 mA/cm² above the band gap of 0.60 eV, of which a film 500 nm thick on a mirror, with no reflection at its front, absorbs 59.0 by direct transitions. With only the radiative loss of a perfect absorber with that gap, a film's efficiency would be 17.9%. That is as uncertain as the absorption near the edge.", "The shift exceeds the gap that it corrects, so the strength of the absorption near the edge is uncertain. Where that absorption is strong, the index is uncertain too, even at long wavelengths. In a magnet one shift for all transitions is crude, and those within an ion's own shell, which colour many such crystals, are missing. If p, d or f levels of Tl and Pb form a band edge, spin–orbit coupling mixes them, which can brighten a weak or forbidden transition, though not one that parity forbids."]}, "run_times": {"this_property": ["HSE06 single point with band energies, 3 runs (12 atoms, 24 k-points, spin-polarised): from 37 s (bands at 3 k-points) to 99 s (bands at 4 k-points) on 16 vCPUs (Intel Xeon), summing to 3.4 min.", "PBEsol+U single point, 2 runs (12 atoms, 9 k-points, spin-polarised): 9 to 12 s each on 4 vCPUs (Intel Xeon).", "PBEsol+U search for the lowest filling of the orbitals (12 atoms, 9 k-points, spin-polarised, light settings): 9 s on 4 vCPUs (Intel Xeon).", "r²SCAN+U+rVV10 single point with independent-particle optics (12 atoms, 150 k-points, 75-point k-mesh for the optics, 131 bands, k·p interpolation between the k-points, spin-polarised): 58 s on 16 vCPUs (Intel Xeon).", "r²SCAN+U+rVV10 single point with independent-particle optics (12 atoms, 150 k-points, 1 k-point for the optics, 26 empty bands, spin-polarised): 39 s on 16 vCPUs (Intel Xeon).", "Together these used 81 vCPU-minutes."]}}